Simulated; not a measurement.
{"formula": "LiPbPaS4", "space_group": "Imma", "property": "relaxed structure and formation energy", "method": {"name": "r²SCAN+rVV10", "program": "dft", "known_error": "On compounds of Pa to Cm in our tests, with or without rVV10, it missed over 50 measured formation enthalpies by 0.07 to 0.08 eV per atom and 147 volumes by 2.2% on average. Its competing phases and elements may have used any of our builds. Put on one zero, their energies agreed within 0.13 meV per atom in nine of ten, but about one magnetic run in fifty ended in another state."}, "notes": ["A learned potential took the relaxation's first steps, and DFT finished it. No distortion of lower symmetry was looked for, except any that an order of spins or orbitals brings, so the crystal may be unstable against one.", "The values with spin–orbit coupling rest on a further run, with no atom moved. All the others leave it out. With Pa to Cm we haven't tested the coupling's effect on the formation energy against measurement, and it can differ much between functionals and between programs.", "The hull is built from a list of measured and predicted phases of these elements, in the same method. Most of those were relaxed by a learned potential and then loosely by DFT, which in a few left the potential's cell as it was.", "In our tests the cohesive energies of Th to Cm missed by up to 1 eV per atom.", "Without spin–orbit coupling, which lowers free atoms of Tl, Pb, Bi and Po, the cohesive energy is too high.", "A label such as S1 counts that element's sites, in the structure's order.", "The formation energy is relative to bcc Li, fcc Pb, tetragonal Pa and orthorhombic S₈.", "Our list of phases has no other structure of this formula, so none was compared.", "Few compounds of Pa have been made, so a missing competing phase is likelier than usual.", "Protactinium has no stable isotope, so this crystal is radioactive.", "Without spin–orbit coupling, the gap in r²SCAN+rVV10 of a compound of Pb, Bi or Po can be far wider than the real one, as it is in PbTe and Bi₂Te₃.", "With spin–orbit coupling a gap in r²SCAN+rVV10 is usually too narrow, so it needn't be nearer the real one than the gap without."], "structure": {"cell": {"a": 7.831, "b": 8.128, "c": 11.684}, "sites": [["Li", "4e", 0, 0.25, 0.6433], ["Pb", "4c", 0.25, 0.25, 0.25], ["Pa", "4a", 0, 0, 0], ["S", "8h", 0, 0.011, 0.7799], ["S", "8i", 0.2281, 0.25, 0.9999]], "relaxed_in": "r²SCAN+rVV10", "before_relaxation": {"source": "a calculated one from the Alexandria database", "space_group": "Imma", "cell": {"a": 8.056, "b": 8.186, "c": 11.724}, "sites": [["Li", "4e", 0, 0.25, 0.6471], ["Pb", "4c", 0.25, 0.25, 0.25], ["Pa", "4a", 0, 0, 0], ["S", "8h", 0, 0.0077, 0.7796], ["S", "8i", 0.2209, 0.25, 0.9985]]}}, "values": {"formation_energy_eV_per_atom": -1.377, "energy_above_hull_meV_per_atom": 50, "cohesive_energy_eV_per_atom": 4.79, "band_gap_eV": 1.34, "gap_is_direct": false, "least_direct_gap_eV": 1.36, "density_g_per_cm3": 5.12, "volume_Å3_per_atom": 26.56, "magnetic_order": "none", "formation_energy_with_spin_orbit_eV_per_atom": -1.35, "band_gap_with_spin_orbit_eV": 1.14, "least_direct_gap_with_spin_orbit_eV": 1.15, "dimensions_of_bonding": 3, "is_polar": false, "nearest_neighbours_Å": {"Li–S": 2.51, "Pa–S": 2.57, "Pb–S": 2.91}, "neighbours": {"Li": "4 S (2 at 2.51 and 2 at 2.71 Å) [LiS₄ tetrahedron, angles 101 to 113°]", "Pb": "6 S (4 at 2.91 and 2 at 2.93 Å) [PbS₆ octahedron, angles 81 to 99°]", "Pa": "6 S (2 at 2.57 and 4 at 2.71 Å) [PaS₆ octahedron, angles 83 to 97°]", "S1": "1 Li at 2.51 Å, 1 Pa at 2.57 Å and 2 Pb at 2.91 Å", "S2": "2 Pa at 2.71 Å, 1 Li at 2.71 Å and 1 Pb at 2.93 Å"}, "shortest_distances_of_other_pairs_Å": {"Pb–Pb": 3.92}, "lowest_mixture_of_other_formulas": [{"formula": "Li3PaS4", "space_group": "P2/c", "share_of_atoms": 0.381, "formation_energy_eV_per_atom": -1.688, "structure_is_from": "Alexandria"}, {"formula": "Pa2S5", "space_group": "C2/c", "share_of_atoms": 0.333, "formation_energy_eV_per_atom": -1.776, "structure_is_from": "Alexandria"}, {"formula": "PbS", "space_group": "Fm-3m", "share_of_atoms": 0.286, "formation_energy_eV_per_atom": -0.671, "structure_is_from": "the Materials Project"}], "energy_above_that_mixture_meV_per_atom": 50}, "notes_on_the_results": {"notes": ["Through its 4 S, Li shares corners with 6 Pb and 6 Pa. Through its 6 S, Pb shares edges with 2 Pb and 4 Pa, and corners with 6 Li. Through its 6 S, Pa shares edges with 4 Pb and 2 Pa, and corners with 6 Li.", "No moments survive from a start with parallel spins.", "The band gap is indirect, from a point near k = (0.35, 0, 0.68) to Γ. The least direct gap lies at the zone-boundary point k = (0, 0, 1). Here k is in the reciprocal axes of the conventional cell."]}, "run_times": {"relaxation_and_ground_state": ["The learned potential PET-MAD, first guess at the structure, which DFT may not use (14 atoms): 14 s on 4 vCPUs (AMD EPYC).", "r²SCAN+rVV10 single point, 2 runs (14 atoms): 14 s (16 k-points) and 21 s (3×3×3 k-mesh, spin-polarised) on 4 vCPUs (Intel Xeon).", "r²SCAN+rVV10 single point (14 atoms, 5×5×5 k-mesh): 5 s on 16 vCPUs (AMD EPYC).", "r²SCAN+rVV10 relaxation (14 atoms, 3×3×3 k-mesh, 7 steps): 18 s on 16 vCPUs (Intel Xeon).", "r²SCAN+rVV10 single point with band energies, 2 runs (14 atoms, 3×3×3 k-mesh): 4 s (bands at 26 k-points) and 9 s (bands at 54 k-points) on 16 vCPUs.", "r²SCAN+rVV10+SOC single point with band energies, 2 runs (14 atoms, 16 k-points): 5 s (bands at 11 k-points) and 18 s (with a search for the band edges over many further k-points) on 16 vCPUs.", "Together these used 19 vCPU-minutes."]}}